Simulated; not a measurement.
{"formula": "InGa4Sb5", "space_group": "R3m", "property": "vacancy", "of": {"defect": "Sb vacancy", "site": ["Sb", "3a", 0, 0, 0.6463], "charge": 0}, "method": {"name": "r²SCAN+rVV10 supercell, relaxed in a fixed cell", "program": "dft", "known_error": "In 25 pure metals the vacancy's energy was 0.3 eV from the measured one on average and up to 1.1 eV off, and five vacancies other than O's in compounds with a gap were 0.2 to 1.1 eV too low; no alloy or metallic compound was checked, and of magnetic compounds only two oxides, whose O vacancies were 0.3 and 0.9 eV too high."}, "notes": ["It is in a supercell of 70 atoms that repeats every 11.6 Å.", "In the compound the chemical potential of Sb is at most its element's, and wherever it is lower, the vacancy costs less by as much.", "This functional tends to spread holes that may really be localised, with a distortion and a deep level, and no starting structure was made to localise a single one.", "Only the neutral defect was calculated, though in a crystal with a gap a charged one may cost less.", "An element's sites are numbered in the order in which the structure lists them.", "The values leave out spin–orbit coupling.", "The remaining notes are on the crystal's structure and ground state.", "With spin–orbit coupling a gap in r²SCAN+rVV10 is usually too narrow, so it needn't be nearer the real one than the gap without."], "caution": "The crystal's structure or ground state is in some doubt; see the notes after the results.", "values": {"formation_energy_with_its_atom_put_in_its_element_eV": 1.49, "the_same_with_no_atom_moved_eV": 2.77, "element_as": "rhombohedral Sb (space group R-3m)", "change_of_net_moment_muB": null}, "structure": {"cell": {"a": 4.373, "c": 53.734}, "sites": [["In", "3a", 0, 0, 0], ["Ga", "3a", 0, 0, 0.1988], ["Ga", "3a", 0, 0, 0.4017], ["Ga", "3a", 0, 0, 0.5973], ["Ga", "3a", 0, 0, 0.8002], ["Sb", "3a", 0, 0, 0.0523], ["Sb", "3a", 0, 0, 0.248], ["Sb", "3a", 0, 0, 0.4509], ["Sb", "3a", 0, 0, 0.6463], ["Sb", "3a", 0, 0, 0.8495]], "relaxed_in": "r²SCAN+rVV10", "starting_structure": "a calculated one from the Materials Project"}, "ground_state": {"method": "r²SCAN+rVV10", "program": "dft", "energy_above_hull_meV_per_atom": 15, "magnetic_order": "none"}, "notes_on_the_results": {"notes": ["Of the sites that DFT relaxed, the cheapest is Sb4.", "Relaxing moves the nearest atoms: 1 Ga by 0.27 Å inwards; 3 In by 0.46 to 1.15 Å inwards. The distances that shorten by 0.4 Å or more, to under 3.6 Å, are 1 Ga–In from 4.50 to 2.97 Å and 3 In–In from 4.37 to 3.25 Å.", "It has no moment in this cell, where both spins share an odd number of electrons equally, though a lone vacancy would have at least one unpaired. The crystal's gap in r²SCAN+rVV10 is 0.13 eV, and the vacancy leaves 1.0 holes in the valence band or near it. Its filled levels lie in the valence band or near it, so any electrons that it frees lie that low, which doesn't rule out a deep donor. Electrons or holes crowd the band of so small a cell, and an estimate of that, 0.16 eV, has been taken off the energy. Even so, the vacancy's energy can lie 0.5 eV from a lone one's.", "A learned potential (PET-OMat) gave DFT its first guesses, and found no other low minimum by pushing the atoms around this vacancy. From the undistorted crystal, DFT reached the same energy. Also relaxed: Sb1 from its first guess, 0.52 eV higher (its largest move is In's 2.98 Å and its shortest new contact is Ga–In at 2.62 Å); Sb1 from the undistorted crystal, 1.32 eV higher (its largest move is In's 1.77 Å and its shortest new contact is Ga–In at 2.78 Å). Further sites were relaxed only with that potential, which puts Sb3, Sb2 and Sb5 higher, though it can misrank them.", "The remaining notes are on the crystal's structure and ground state.", "In r²SCAN+rVV10, a gap as narrow as this crystal's is often half the real one, or less."]}, "run_times": {"this_property": ["The learned potential PET-OMat, relaxations of a supercell with a vacancy (69 atoms, 5 defect positions): 86 s on 16 vCPUs (AMD EPYC).", "r²SCAN+rVV10 relaxation in a fixed cell, 5 runs (8 k-points): from 2.0 min (70 atoms, 5 steps) to 3.5 min (69 atoms, 15 steps) on 16 vCPUs (Intel Xeon), summing to 14 min.", "r²SCAN+rVV10 single point, 11 runs (69 atoms): from 64 s (8 k-points) to 5.1 min (24 k-points) on 16 vCPUs (Intel Xeon), summing to 31 min.", "r²SCAN+rVV10 single point, 2 runs (10 atoms): 35 s (56 k-points) and 89 s (168 k-points) on 4 vCPUs (Intel Xeon).", "Together these used 12 vCPU-hours.", "Its runs, timed or not, include those on the perfect crystal, but not any shared ones behind its element's energy."]}}